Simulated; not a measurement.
{"material": "amorphous Al₂Si₂O₇ on monolayer MoSe₂", "family": "amorphous insulators on monolayer channels", "design": {"channel": "MoSe2", "host": "Si", "guest": "Al", "share": 0.5, "nitrogen": 0}, "what": "one periodic stack of amorphous Al₂Si₂O₇ and monolayer MoSe₂, with two interfaces", "formula": "Al26Mo12H8O95Se24Si26", "method": "A stack is periodic, with one perfect trigonal prismatic sheet of 12 formula units between the two faces of a film of the insulator. The film was melted and quenched alone by the learned potential PET-MAD, with every mass set to 25 u, and four hydrogens on each face, which extra anions balance (two H₂O in an oxide). Restraints kept it within 21 Å, the anions apart, and each hydrogen on an anion near its face. That potential, with D3's dispersion, laid the sheet on the film and set the stack's height. Then r²SCAN+rVV10 relaxed its atoms for up to about eight steps at Γ, and r²SCAN at one other k-point lined up the sheet and the film's middle by the potentials at their atoms. The insulator's edges are medians over 6 cells of the glass alone, which PET-MAD quenched and r²SCAN relaxed. They are from PBE0 with 1/ε∞ of exact exchange, in one snapshot of PET-MAD's zero-point and 300 K vibrations. The sheet is cut from the 2H crystal, as r²SCAN+rVV10 relaxes that. Its edges are the free sheet's in HSE06, each moved as spin–orbit coupling moves r²SCAN's. The code is our DFT code, but for the crystal, the spin–orbit shifts and the glass's ε∞, which are VASP's.", "check_against_measurements": {"summary": "This method failed its check, against 20 barriers for holes by photoemission on MoS₂ and WS₂ of one or more layers. A change of insulator was 1.31 eV off (root mean square), where 0.5 was allowed and predicting no change gives 1.28. The values were 1.0 eV off, and the worst, one each of TiO₂ and ZnO, 2.5 eV. Three changes of channel on silica were 0.95 eV off, against 0.57. Six conduction edges by internal photoemission were from 0.4 eV too low to 1.4 eV too high. These figures are from before hydrogen was tethered to the anions in the melt. The channel's gap, which the barrier for electrons subtracts, is unchecked, as are the density, the permittivity and the bonds.", "properties": {}}, "caveats": ["The barriers rest on the dipoles of the film's faces, which the potential and the assumed amount of hydrogen set, and the standard errors leave that out. The potential feels no long-range field, and nothing keeps a film unpolarised. So a stack's barriers are for the film's middle, between faces whose own can differ by 2 eV. An insulator that is grown on a sheet may meet it quite differently, and its screening of the sheet's gap isn't included.", "A stack has a gap if r²SCAN gives it over 0.3 eV at its one k-point. The others are averaged in, and the mean is unsound if they are the majority.", "By our own rule, a cell is partly crystallised if its cations' strongest Bragg peak is over half a perfect crystal's. Glassy ones have 0.15 to 0.4 of it, and some lie between.", "The hybrid's gaps of these glasses can miss those of real films by about 2 eV either way. Silica's is 9.9 eV against a measured 8.9 (Afanas'ev and Stesmans, 2000).", "The quick quench leaves defects in some films, such as molecules of water, or silicon with under four anions."], "this_stack": {"electron_barrier_ev": 1.394, "hole_barrier_ev": 5.362, "r2scan_gap_at_one_k_point_ev": 1.998}, "mean_of_all_stacks": {"electron_barrier_ev": 2.171, "hole_barrier_ev": 4.585, "percent_with_a_gap": 100.0}, "partly_crystallised": false, "strongest_bragg_peak_of_the_cations": 0.198, "closest_pair_across_without_hydrogen": {"atoms": "Se–O", "angstrom": 3.0}, "hydrogens_on_no_anion": 0, "oxygens_with_two_or_more_hydrogens": 1, "silicons_with_under_four_anions": 0, "quench_ps": 14.1, "structure_from_learned_potential": {"lattice_angstrom": [[11.46, 0.0, 0.0], [-5.73, 9.924, 0.0], [0.0, 0.0, 27.3]], "sites_fractional": [["Mo", 0.1576, 0.6611, 0.0535], ["Se", 0.8248, 0.3274, 0.9931], ["Se", 0.8256, 0.3295, 0.1146], ["Mo", 0.3246, 0.9954, 0.0537], ["Se", 0.991, 0.6615, 0.9931], ["Se", 0.9913, 0.662, 0.1141], ["Mo", 0.1578, 0.1617, 0.054], ["Se", 0.8236, 0.8288, 0.9933], ["Se", 0.8259, 0.8294, 0.1146], ["Mo", 0.3238, 0.4941, 0.0545], ["Se", 0.9911, 0.1616, 0.9934], ["Se", 0.9916, 0.1623, 0.1147], ["Mo", 0.4911, 0.8285, 0.0543], ["Se", 0.1587, 0.4943, 0.9931], ["Se", 0.1573, 0.4957, 0.1147], ["Mo", 0.4912, 0.3283, 0.054], ["Se", 0.1581, 0.9957, 0.9931], ["Se", 0.1576, 0.9944, 0.1143], ["Mo", 0.6587, 0.6619, 0.0546], ["Se", 0.3246, 0.3288, 0.9933], ["Se", 0.3242, 0.3276, 0.1148], ["Mo", 0.8251, 0.9957, 0.0543], ["Se", 0.4912, 0.6602, 0.9948], ["Se", 0.491, 0.6625, 0.1147], ["Mo", 0.6585, 0.1626, 0.0545], ["Se", 0.3253, 0.8283, 0.9933], ["Se", 0.3235, 0.8281, 0.1136], ["Mo", 0.8249, 0.4947, 0.0537], ["Se", 0.4921, 0.1623, 0.9933], ["Se", 0.4907, 0.1614, 0.1146], ["Mo", 0.9913, 0.8287, 0.0536], ["Se", 0.6578, 0.4956, 0.9933], ["Se", 0.6588, 0.4948, 0.1146], ["Mo", 0.9917, 0.3285, 0.0539], ["Se", 0.6576, 0.9957, 0.9949], ["Se", 0.6579, 0.9953, 0.1152], ["Si", 0.9694, 0.081, 0.6561], ["O", 0.3555, 0.7863, 0.3079], ["Si", 0.8748, 0.8169, 0.4092], ["O", 0.9636, 0.9145, 0.2857], ["O", 0.5129, 0.1827, 0.5732], ["Al", 0.0472, 0.8594, 0.7764], ["O", 0.1498, 0.0394, 0.7809], ["O", 0.9734, 0.9855, 0.5301], ["O", 0.0905, 0.1709, 0.2495], ["O", 0.9858, 0.0934, 0.8384], ["O", 0.3924, 0.6816, 0.7105], ["Si", 0.1772, 0.7817, 0.5368], ["O", 0.0115, 0.3664, 0.296], ["Al", 0.8051, 0.427, 0.4808], ["O", 0.5475, 0.7526, 0.2413], ["O", 0.756, 0.5923, 0.7922], ["O", 0.2593, 0.5353, 0.632], ["Si", 0.6492, 0.6449, 0.6945], ["O", 0.3567, 0.4903, 0.7866], ["O", 0.3217, 0.8374, 0.2268], ["Al", 0.1341, 0.4411, 0.4034], ["O", 0.4532, 0.6005, 0.5527], ["Si", 0.5112, 0.7086, 0.8619], ["O", 0.6541, 0.1599, 0.652], ["Si", 0.741, 0.3478, 0.3758], ["Al", 0.0269, 0.3258, 0.7186], ["O", 0.6607, 0.7334, 0.852], ["Si", 0.0847, 0.4885, 0.5096], ["O", 0.0191, 0.7087, 0.801], ["O", 0.4602, 0.0186, 0.4571], ["Si", 0.2347, 0.8139, 0.2762], ["O", 0.6697, 0.4809, 0.4746], ["Al", 0.3676, 0.1413, 0.6059], ["O", 0.89, 0.1047, 0.3112], ["O", 0.7496, 0.7084, 0.3788], ["O", 0.3166, 0.8144, 0.398], ["O", 0.1091, 0.6183, 0.5409], ["O", 0.2102, 0.8295, 0.4794], ["O", 0.3983, 0.0994, 0.8206], ["Al", 0.7391, 0.7317, 0.7981], ["O", 0.439, 0.2354, 0.4649], ["O", 0.087, 0.8448, 0.5594], ["Al", 0.1249, 0.5318, 0.2908], ["O", 0.6209, 0.7017, 0.7464], ["Si", 0.4677, 0.1225, 0.7677], ["O", 0.4776, 0.5129, 0.2126], ["O", 0.7309, 0.6332, 0.5674], ["Si", 0.4345, 0.5527, 0.4035], ["O", 0.4346, 0.2506, 0.6539], ["O", 0.7269, 0.155, 0.5732], ["O", 0.1883, 0.568, 0.3543], ["Al", 0.252, 0.899, 0.6924], ["O", 0.2585, 0.7577, 0.6633], ["O", 0.1285, 0.4989, 0.711], ["O", 0.8411, 0.2158, 0.8234], ["O", 0.0579, 0.2398, 0.7661], ["O", 0.051, 0.027, 0.6203], ["Si", 0.2553, 0.6132, 0.681], ["O", 0.282, 0.4388, 0.4093], ["O", 0.8041, 0.0685, 0.4867], ["O", 0.7421, 0.6956, 0.2227], ["Si", 0.7906, 0.2752, 0.7793], ["O", 0.4245, 0.2447, 0.7504], ["Al", 0.301, 0.1735, 0.8072], ["O", 0.8784, 0.5712, 0.521], ["O", 0.5106, 0.4658, 0.3914], ["Al", 0.8346, 0.9367, 0.4926], ["Si", 0.0795, 0.9835, 0.5662], ["O", 0.5755, 0.4816, 0.6994], ["O", 0.0168, 0.2682, 0.3846], ["O", 0.8378, 0.7774, 0.4684], ["O", 0.3802, 0.9939, 0.7326], ["O", 0.9225, 0.3673, 0.5119], ["Si", 0.0043, 0.0694, 0.2936], ["O", 0.6772, 0.2441, 0.4873], ["Al", 0.0476, 0.124, 0.4046], ["Si", 0.593, 0.6391, 0.246], ["Si", 0.3514, 0.8595, 0.4552], ["Si", 0.3218, 0.4442, 0.5484], ["Si", 0.3306, 0.7147, 0.3616], ["O", 0.9555, 0.0255, 0.7093], ["O", 0.7803, 0.0356, 0.8947], ["O", 0.8998, 0.872, 0.7852], ["O", 0.9557, 0.6595, 0.6301], ["Al", 0.3977, 0.7442, 0.246], ["Al", 0.7916, 0.1923, 0.5131], ["O", 0.6278, 0.1871, 0.7695], ["Si", 0.5412, 0.1776, 0.4518], ["Si", 0.436, 0.3363, 0.7004], ["O", 0.5813, 0.5818, 0.3002], ["Al", 0.5039, 0.4222, 0.459], ["O", 0.6016, 0.6872, 0.6452], ["O", 0.5937, 0.2345, 0.3979], ["O", 0.1475, 0.3946, 0.8532], ["Al", 0.6222, 0.6954, 0.5837], ["O", 0.1853, 0.4386, 0.5301], ["O", 0.1023, 0.6665, 0.2779], ["O", 0.8124, 0.7179, 0.6891], ["O", 0.2416, 0.1043, 0.5525], ["Al", 0.7727, 0.635, 0.5047], ["O", 0.5493, 0.9144, 0.6185], ["Si", 0.9214, 0.2485, 0.3334], ["Al", 0.6567, 0.5541, 0.3494], ["O", 0.5214, 0.8151, 0.9052], ["O", 0.9086, 0.5705, 0.7221], ["Al", 0.0781, 0.92, 0.332], ["Al", 0.9987, 0.0576, 0.7725], ["O", 0.7896, 0.2539, 0.3473], ["Al", 0.2784, 0.1932, 0.4938], ["O", 0.0533, 0.2512, 0.6592], ["Si", 0.6887, 0.0526, 0.6242], ["O", 0.8609, 0.2779, 0.728], ["O", 0.6712, 0.8092, 0.5288], ["O", 0.0778, 0.8301, 0.7093], ["O", 0.4614, 0.7531, 0.814], ["O", 0.3067, 0.3541, 0.6972], ["O", 0.3229, 0.8399, 0.5601], ["Al", 0.4451, 0.6527, 0.7645], ["O", 0.7216, 0.4488, 0.3411], ["Al", 0.2303, 0.3742, 0.6465], ["O", 0.4053, 0.5526, 0.8791], ["O", 0.0977, 0.0914, 0.345], ["Si", 0.3016, 0.4318, 0.8407], ["O", 0.5094, 0.6006, 0.4574], ["O", 0.4186, 0.7779, 0.4767], ["O", 0.4489, 0.6806, 0.3732], ["Si", 0.9381, 0.6909, 0.6857], ["O", 0.3132, 0.984, 0.6352], ["Al", 0.5109, 0.7159, 0.5009], ["Al", 0.0113, 0.2582, 0.8273], ["O", 0.8192, 0.0375, 0.6331], ["O", 0.8954, 0.9696, 0.4193], ["Al", 0.3801, 0.8742, 0.6183], ["O", 0.8452, 0.427, 0.8002], ["Si", 0.8828, 0.5741, 0.7816], ["O", 0.2148, 0.9244, 0.3033], ["O", 0.1587, 0.1567, 0.4509], ["O", 0.2944, 0.3449, 0.5929], ["O", 0.8455, 0.4275, 0.4195], ["O", 0.3039, 0.2914, 0.8452], ["Si", 0.6529, 0.2399, 0.6019], ["O", 0.0131, 0.8366, 0.3864], ["O", 0.7497, 0.3964, 0.5989], ["O", 0.2665, 0.5662, 0.2513], ["Al", 0.8408, 0.565, 0.586], ["O", 0.1126, 0.5198, 0.4524], ["O", 0.3678, 0.374, 0.5045], ["H", 0.1162, 0.1326, 0.2231], ["H", 0.8171, 0.7641, 0.2414], ["H", 0.4802, 0.4305, 0.2152], ["H", 0.2941, 0.5022, 0.2411], ["H", 0.4708, 0.8575, 0.8954], ["H", 0.6939, 0.9527, 0.8964], ["H", 0.9084, 0.0381, 0.8597], ["H", 0.7705, 0.0923, 0.87]]}, "structure_after_r2scan": {"lattice_angstrom": [[11.46, 0.0, 0.0], [-5.73, 9.924, 0.0], [0.0, 0.0, 27.3]], "sites_fractional": [["Mo", 0.0848, 0.6779, 0.0593], ["Se", 0.7525, 0.3437, 0.9988], ["Se", 0.7513, 0.3451, 0.1207], ["Mo", 0.2518, 0.0121, 0.0593], ["Se", 0.9189, 0.6788, 0.9983], ["Se", 0.9187, 0.6773, 0.1203], ["Mo", 0.085, 0.1783, 0.0604], ["Se", 0.7511, 0.8438, 0.9995], ["Se", 0.7529, 0.8459, 0.1211], ["Mo", 0.2501, 0.5101, 0.0618], ["Se", 0.9193, 0.1788, 0.9995], ["Se", 0.9181, 0.1778, 0.1213], ["Mo", 0.4176, 0.8448, 0.0606], ["Se", 0.0858, 0.51, 0.9995], ["Se", 0.0831, 0.512, 0.1216], ["Mo", 0.4184, 0.3447, 0.0596], ["Se", 0.0843, 0.012, 0.999], ["Se", 0.0853, 0.0109, 0.1208], ["Mo", 0.5851, 0.6783, 0.0609], ["Se", 0.2509, 0.3455, 0.9995], ["Se", 0.252, 0.343, 0.1215], ["Mo", 0.7521, 0.0115, 0.06], ["Se", 0.4152, 0.6747, 0.0013], ["Se", 0.4176, 0.6792, 0.1225], ["Mo", 0.585, 0.1781, 0.0599], ["Se", 0.2525, 0.8449, 0.9986], ["Se", 0.2493, 0.8455, 0.1197], ["Mo", 0.7528, 0.5114, 0.0591], ["Se", 0.419, 0.1788, 0.9985], ["Se", 0.4182, 0.1779, 0.1205], ["Mo", 0.9181, 0.8444, 0.06], ["Se", 0.5851, 0.5128, 0.9987], ["Se", 0.5874, 0.51, 0.1194], ["Mo", 0.9184, 0.3444, 0.0604], ["Se", 0.5848, 0.011, 0.9994], ["Se", 0.5854, 0.012, 0.121], ["Si", 0.9888, 0.0807, 0.6551], ["O", 0.3683, 0.7764, 0.304], ["Si", 0.8933, 0.8119, 0.4087], ["O", 0.9693, 0.898, 0.2869], ["O", 0.5311, 0.179, 0.5717], ["Al", 0.0662, 0.8595, 0.775], ["O", 0.1685, 0.0391, 0.7795], ["O", 0.9916, 0.9844, 0.5292], ["O", 0.0945, 0.1503, 0.2469], ["O", 0.0036, 0.0926, 0.8375], ["O", 0.4117, 0.6826, 0.7105], ["Si", 0.1961, 0.7803, 0.5346], ["O", 0.0275, 0.3572, 0.2943], ["Al", 0.8213, 0.4228, 0.4797], ["O", 0.5613, 0.7462, 0.2423], ["O", 0.7761, 0.5921, 0.789], ["O", 0.2804, 0.5375, 0.631], ["Si", 0.6688, 0.6457, 0.6931], ["O", 0.3787, 0.4923, 0.7851], ["O", 0.3332, 0.8298, 0.2233], ["Al", 0.1523, 0.436, 0.4006], ["O", 0.4711, 0.5963, 0.551], ["Si", 0.5338, 0.7085, 0.8621], ["O", 0.6714, 0.1569, 0.6507], ["Si", 0.7598, 0.3445, 0.3744], ["Al", 0.0454, 0.3244, 0.7177], ["O", 0.6813, 0.7304, 0.8504], ["Si", 0.1026, 0.4858, 0.5069], ["O", 0.0395, 0.7089, 0.799], ["O", 0.4789, 0.0134, 0.4535], ["Si", 0.2479, 0.8043, 0.2731], ["O", 0.686, 0.4763, 0.4737], ["Al", 0.3866, 0.1401, 0.6046], ["O", 0.902, 0.0942, 0.3113], ["O", 0.7667, 0.701, 0.3797], ["O", 0.3327, 0.8063, 0.3952], ["O", 0.1273, 0.6167, 0.5376], ["O", 0.2299, 0.8285, 0.4773], ["O", 0.417, 0.1008, 0.8185], ["Al", 0.7588, 0.7308, 0.7967], ["O", 0.4561, 0.2301, 0.4639], ["O", 0.1054, 0.8432, 0.5573], ["Al", 0.1399, 0.5227, 0.2867], ["O", 0.6415, 0.7032, 0.7448], ["Si", 0.487, 0.1241, 0.7659], ["O", 0.4662, 0.4994, 0.2185], ["O", 0.7478, 0.6298, 0.5665], ["Si", 0.4527, 0.5491, 0.4017], ["O", 0.4562, 0.2529, 0.6515], ["O", 0.7463, 0.154, 0.572], ["O", 0.205, 0.5597, 0.3509], ["Al", 0.271, 0.8991, 0.6912], ["O", 0.278, 0.7577, 0.6628], ["O", 0.1479, 0.4973, 0.7096], ["O", 0.8605, 0.2149, 0.8208], ["O", 0.0767, 0.2387, 0.7648], ["O", 0.0698, 0.0257, 0.6193], ["Si", 0.2754, 0.6134, 0.6806], ["O", 0.3002, 0.4347, 0.4081], ["O", 0.8216, 0.0646, 0.4855], ["O", 0.7375, 0.6653, 0.2187], ["Si", 0.8102, 0.2754, 0.7775], ["O", 0.4429, 0.245, 0.7481], ["Al", 0.3196, 0.1745, 0.8056], ["O", 0.8939, 0.566, 0.5201], ["O", 0.5284, 0.4608, 0.3906], ["Al", 0.8528, 0.9333, 0.4914], ["Si", 0.0979, 0.9818, 0.565], ["O", 0.5957, 0.4824, 0.6976], ["O", 0.0348, 0.2618, 0.3829], ["O", 0.8568, 0.7743, 0.4682], ["O", 0.4004, 0.9952, 0.7307], ["O", 0.9405, 0.3644, 0.5103], ["Si", 0.0122, 0.0542, 0.2923], ["O", 0.6941, 0.2394, 0.4859], ["Al", 0.0653, 0.118, 0.4023], ["Si", 0.5971, 0.6265, 0.2463], ["Si", 0.3686, 0.8541, 0.452], ["Si", 0.3388, 0.4407, 0.5465], ["Si", 0.3463, 0.7076, 0.3577], ["O", 0.9741, 0.0247, 0.7083], ["O", 0.8025, 0.0357, 0.8968], ["O", 0.9191, 0.8712, 0.7835], ["O", 0.9756, 0.6592, 0.6283], ["Al", 0.4093, 0.7346, 0.2381], ["Al", 0.81, 0.1894, 0.5115], ["O", 0.6471, 0.1898, 0.7675], ["Si", 0.5585, 0.1729, 0.4501], ["Si", 0.456, 0.3374, 0.6984], ["O", 0.597, 0.5788, 0.3012], ["Al", 0.5205, 0.4175, 0.4575], ["O", 0.6201, 0.6875, 0.6438], ["O", 0.612, 0.2324, 0.3966], ["O", 0.1671, 0.398, 0.8501], ["Al", 0.6398, 0.6928, 0.5823], ["O", 0.2032, 0.4365, 0.5279], ["O", 0.1151, 0.6568, 0.2757], ["O", 0.8319, 0.7179, 0.687], ["O", 0.2598, 0.1022, 0.5513], ["Al", 0.7887, 0.6303, 0.5038], ["O", 0.5677, 0.9127, 0.6165], ["Si", 0.9376, 0.2406, 0.3319], ["Al", 0.6748, 0.5492, 0.3485], ["O", 0.5535, 0.8113, 0.9077], ["O", 0.9295, 0.5708, 0.72], ["Al", 0.0911, 0.9086, 0.3304], ["Al", 0.0165, 0.0569, 0.7719], ["O", 0.8079, 0.249, 0.3469], ["Al", 0.2954, 0.1886, 0.4921], ["O", 0.0722, 0.2506, 0.6579], ["Si", 0.7073, 0.0509, 0.6229], ["O", 0.8795, 0.278, 0.7258], ["O", 0.6883, 0.8055, 0.5273], ["O", 0.0966, 0.8307, 0.7075], ["O", 0.4841, 0.7551, 0.8144], ["O", 0.3266, 0.3548, 0.6951], ["O", 0.3405, 0.8371, 0.5589], ["Al", 0.4672, 0.6558, 0.7645], ["O", 0.7412, 0.4454, 0.3396], ["Al", 0.2484, 0.375, 0.6451], ["O", 0.4244, 0.5526, 0.8777], ["O", 0.1109, 0.0813, 0.3429], ["Si", 0.3214, 0.4338, 0.8392], ["O", 0.5267, 0.5972, 0.4559], ["O", 0.4344, 0.7726, 0.4749], ["O", 0.4658, 0.6757, 0.3709], ["Si", 0.9577, 0.6912, 0.6839], ["O", 0.3317, 0.9829, 0.6337], ["Al", 0.5279, 0.7123, 0.4993], ["Al", 0.0302, 0.2579, 0.8264], ["O", 0.8383, 0.0369, 0.6319], ["O", 0.913, 0.9646, 0.4182], ["Al", 0.3981, 0.8723, 0.6171], ["O", 0.8664, 0.4276, 0.7983], ["Si", 0.9035, 0.5743, 0.7796], ["O", 0.2266, 0.9137, 0.3009], ["O", 0.1764, 0.1517, 0.4488], ["O", 0.3087, 0.3419, 0.5913], ["O", 0.8624, 0.4239, 0.4186], ["O", 0.3224, 0.2925, 0.8433], ["Si", 0.6707, 0.2375, 0.6008], ["O", 0.0313, 0.8305, 0.3863], ["O", 0.7669, 0.3941, 0.5984], ["O", 0.2784, 0.5577, 0.2467], ["Al", 0.8584, 0.5626, 0.5851], ["O", 0.1302, 0.5148, 0.4497], ["O", 0.3848, 0.3695, 0.503], ["H", 0.1127, 0.1114, 0.2186], ["H", 0.819, 0.7326, 0.2345], ["H", 0.4701, 0.4191, 0.2117], ["H", 0.3112, 0.4967, 0.2366], ["H", 0.4817, 0.8315, 0.9111], ["H", 0.716, 0.9536, 0.9015], ["H", 0.927, 0.039, 0.8596], ["H", 0.7852, 0.091, 0.8742]]}, "definitions": "The barrier for holes is the channel's valence edge less the insulator's, and that for electrons is the insulator's conduction edge less the channel's. By our own rule, the glass's valence edge passes over one filled level for every 20 anions, which in oxides usually puts it 0.2 to 0.7 eV under the highest, and with nitrogen can put it further. Its conduction edge passes over up to as many empty levels that are spread over fewer than ten atoms.", "run_times": ["r²SCAN and HSE06 on the channel in our DFT code, 2 runs (3 to 12 atoms): 10 to 58 s each on 16 vCPUs (AMD EPYC).", "melt, quench and vibrations of the glass with PET-MAD, 6 runs (121 atoms): 1,973 to 2,787 s each on 4 vCPUs (AMD EPYC).", "r²SCAN relaxation of the glass in our DFT code, 6 runs (121 atoms): 88 to 274 s each on 16 vCPUs (AMD EPYC).", "levels of the glass in our DFT code, once with HSE06 and twice with dielectric-dependent PBE0, 6 runs (121 atoms): 221 to 248 s each on 16 vCPUs (AMD EPYC).", "melt and quench of the film with PET-MAD, 16 runs (155 atoms): 986 to 2,612 s each on 4 vCPUs (AMD EPYC, Intel Xeon).", "relaxation of the sheet on the film with PET-MAD and D3, 16 runs (191 atoms): 326 to 920 s each on 4 vCPUs (AMD EPYC, Intel Xeon).", "r²SCAN+rVV10 relaxation of the stack in our DFT code, 16 runs (191 atoms): 73 to 183 s each on 16 vCPUs (AMD EPYC, Intel Xeon)."]}